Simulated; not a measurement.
{"formula": "LiVTe3O12", "space_group": "P2", "property": "relaxed structure and formation energy", "method": {"name": "r²SCAN", "program": "our DFT code", "known_error": "On oxides and halides in our tests, it missed measured formation enthalpies by 0.07 eV per atom and volumes by 1% on average. Its competing phases and elements may have used any of our builds. Put on one zero, their energies agreed within 0.13 meV per atom in nine of ten, but about one magnetic run in fifty ended in another state."}, "notes": ["A learned potential took the relaxation's first steps, and DFT finished it. No distortion of lower symmetry was looked for, except any that an order of spins or orbitals brings, so the crystal may be unstable against one.", "The values with spin–orbit coupling rest on a further run, with no atom moved. All the others leave it out. In our tests on six compounds, our DFT code and VASP differed by 0.01 eV per atom on average in the coupling's effect on the formation energy.", "The hull is built from a list of measured and predicted phases of these elements, in the same method. Most of those were relaxed by a learned potential and then loosely by DFT, which in a few left the potential's cell as it was.", "In our tests the cohesive energies of 22 transition metals missed by 0.4 eV per atom on average, and a compound carries its elements' errors in proportion.", "A label such as Te1 counts that element's sites, in the structure's order.", "The formation energy is relative to bcc Li, bcc V, trigonal Te and O₂ molecules.", "The relaxed crystal is itself among the listed phases, one from the Materials Project.", "In our tests on thirteen oxides of pentavalent V, the gap in r²SCAN was from 13% narrower than the measured one to 30% wider, and more often wider."], "structure": {"cell": {"a": 4.803, "b": 8.316, "c": 5.122, "beta": 93.46}, "sites": [["Li", "1a", 0, 0.0007, 0], ["V", "1d", 0.5, 0.0999, 0.5], ["Te", "1a", 0, 0.5942, 0], ["Te", "1b", 0, 0.7842, 0.5], ["Te", "1c", 0.5, 0.2774, 0], ["O", "2e", 0.2082, 0.77, 0.8346], ["O", "2e", 0.2155, 0.6174, 0.3277], ["O", "2e", 0.2423, 0.9455, 0.3808], ["O", "2e", 0.2464, 0.4417, 0.8622], ["O", "2e", 0.2848, 0.1164, 0.8048], ["O", "2e", 0.3004, 0.2549, 0.307]], "relaxed_in": "r²SCAN", "before_relaxation": {"source": "a calculated one from the Alexandria database", "space_group": "P2", "cell": {"a": 4.915, "b": 8.425, "c": 5.194, "beta": 93}, "sites": [["Li", "1a", 0, 0, 0], ["V", "1d", 0.5, 0.0992, 0.5], ["Te", "1a", 0, 0.5939, 0], ["Te", "1b", 0, 0.7839, 0.5], ["Te", "1c", 0.5, 0.278, 0], ["O", "2e", 0.2059, 0.7706, 0.8334], ["O", "2e", 0.2136, 0.6164, 0.3266], ["O", "2e", 0.2416, 0.945, 0.3792], ["O", "2e", 0.2471, 0.4419, 0.8606], ["O", "2e", 0.2873, 0.1164, 0.8048], ["O", "2e", 0.3004, 0.2554, 0.3075]]}}, "values": {"formation_energy_eV_per_atom": -1.353, "energy_above_hull_meV_per_atom": 51, "cohesive_energy_eV_per_atom": 4.13, "band_gap_eV": 2.09, "gap_is_direct": true, "least_direct_gap_eV": 2.09, "density_g_per_cm3": 5.14, "volume_Å3_per_atom": 12.01, "magnetic_order": "none", "formation_energy_with_spin_orbit_eV_per_atom": -1.341, "band_gap_with_spin_orbit_eV": 2.09, "least_direct_gap_with_spin_orbit_eV": 2.09, "dimensions_of_bonding": 3, "is_polar": true, "nearest_neighbours_Å": {"V–O": 1.86, "Te–O": 1.9, "Li–O": 1.99}, "neighbours": {"Li": "6 O (2 at 1.99, 2 at 2.26 and 2 at 2.35 Å, the nearest two 122° apart) [LiO₆ octahedron, uneven bonds, angles 70 to 122°]", "V": "6 O (4 at 1.86 and 2 at 1.93 Å) [VO₆ octahedron, angles 79 to 99°]", "Te1, Te2 and Te3": "6 O at 1.90 to 1.99 Å [TeO₆ octahedron, angles 78 to 96°]", "O1": "2 Te at 1.93 and 1.99 Å (100° apart) and 1 Li at 2.35 Å", "O2": "2 Te at 1.93 and 1.97 Å (101° apart)", "O3": "1 V at 1.86 Å, 1 Te at 1.90 Å (V–O–Te 142°) and 1 Li at 2.26 Å", "O4": "2 Te at 1.90 and 1.94 Å (137° apart)", "O5": "1 V at 1.93 Å, 1 Te at 1.93 Å and 1 Li at 1.99 Å", "O6": "1 V at 1.86 Å and 1 Te at 1.90 Å (V–O–Te 104°)"}, "shortest_distances_of_other_pairs_Å": {"Li–V": 3.5}, "lowest_mixture_of_other_formulas": [{"formula": "TeO3", "space_group": "R-3c", "share_of_atoms": 0.627, "formation_energy_eV_per_atom": -0.932, "structure_is_from": "the Materials Project"}, {"formula": "LiV3O8", "space_group": "P2_1/m", "share_of_atoms": 0.235, "formation_energy_eV_per_atom": -2.503, "structure_is_from": "the Materials Project"}, {"formula": "Li2TeO4", "space_group": "P4_122", "share_of_atoms": 0.137, "formation_energy_eV_per_atom": -1.68, "structure_is_from": "the Materials Project"}], "energy_above_that_mixture_meV_per_atom": 51}, "notes_on_the_results": {"notes": ["Through its 6 O, Li shares edges with 3 Te, and corners with 4 V and 2 Te. Through its 6 O, V shares edges with 2 Te, and corners with 4 Li and 2 Te. Through its 6 O, Te1 shares edges with 1 Li and 2 Te, and corners with 2 Te (Te–O–Te 137°). Through its 6 O, Te2 shares edges with 2 Li and 2 Te, and corners with 2 V. Through its 6 O, Te3 shares edges with 2 V, and corners with 2 Li and 2 Te (Te–O–Te 137°).", "Another structure of this formula, one from the Materials Project in space group P1, lies 9 meV per atom below the crystal. That structure has a formation energy of −1.362 eV per atom and 11.0 Å³ per atom, and is listed with 17 atoms in its primitive cell. On its own mesh of k-points, that structure's gap is 1.9 eV in r²SCAN.", "No moments survive from a start with parallel spins.", "The band gap is direct, at Γ."]}, "run_times": {"relaxation_and_ground_state": ["The learned potential PET-OMat, first guess at the structure, which DFT may not use (17 atoms): 11 s on 4 vCPUs (Intel Xeon).", "Our DFT code, r²SCAN single point, 2 runs (17 atoms): 15 s (36 k-points) and 34 s (48 k-points, spin-polarised) on 4 vCPUs (Intel Xeon).", "Our DFT code, r²SCAN single point (17 atoms, 192 k-points): 18 s on 16 vCPUs (Intel Xeon).", "Our DFT code, r²SCAN relaxation (17 atoms, 48 k-points, 8 steps): 26 s on 16 vCPUs (Intel Xeon).", "Our DFT code, r²SCAN single point with band energies (17 atoms, 48 k-points, bands at 112 k-points): 7 s on 16 vCPUs (AMD EPYC).", "Our DFT code, r²SCAN single point with band energies (17 atoms, 48 k-points, bands at 5 k-points): 25 s on 4 vCPUs (Intel Xeon).", "Our DFT code, r²SCAN+SOC single point with band energies (17 atoms, 36 k-points, bands at 13 k-points): 16 s on 16 vCPUs (Intel Xeon).", "Together these used 24 vCPU-minutes."]}}